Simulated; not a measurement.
{"formula": "K2Hg3Sn2S8", "space_group": "Aea2", "property": "relaxed structure and ground state", "method": {"name": "PBE+D3", "program": "dft", "in_general": "The crystal is relaxed with density functional theory in a plane-wave PAW code, using PBE+D3, with spin. That is PBE, a GGA functional, with the D3(BJ) correction for dispersion forces. DFT starts from a learned potential's guess (PET-MAD or PET-OMat) where that lies near the starting structure, and from the starting structure too where the guess goes far. A few collinear magnetic orders are tried wherever a moment survives, and the relaxation keeps the starting symmetry unless such an order lowers it. All this is at 0 K, for perfectly ordered crystals, without zero-point energy, spin–orbit coupling or a Hubbard U."}, "structure": {"cell": {"a": 19.607, "b": 9.915, "c": 8.392}, "sites": [["K", "8b", 0.1186, 0.2103, 0], ["Hg", "4a", 0, 0, 0.3479], ["Hg", "8b", 0.2439, 0.4625, 0.1919], ["Sn", "8b", 0.1319, 0.2173, 0.5048], ["S", "8b", 0.0285, 0.2326, 0.3425], ["S", "8b", 0.1223, 0.0136, 0.6639], ["S", "8b", 0.1331, 0.421, 0.6647], ["S", "8b", 0.2326, 0.2137, 0.3488]], "relaxed_in": "PBE+D3", "starting_structure": "a measured one from the Crystallography Open Database", "before_relaxation": {"space_group": "Aea2", "cell": {"a": 19.563, "b": 9.853, "c": 8.467}, "sites": [["K", "8b", 0.1163, 0.2066, 0], ["Hg", "4a", 0, 0, 0.3543], ["Hg", "8b", 0.2452, 0.4607, 0.1953], ["Sn", "8b", 0.1332, 0.215, 0.5071], ["S", "8b", 0.0308, 0.2302, 0.3483], ["S", "8b", 0.125, 0.0108, 0.6609], ["S", "8b", 0.1328, 0.4167, 0.665], ["S", "8b", 0.233, 0.2126, 0.3537]]}}, "values": {"volume_Å3_per_atom": 27.19, "density_g_per_cm3": 4.78, "formation_energy_eV_per_atom": -0.564, "band_gap_eV": 1.22, "least_direct_gap_eV": 1.83, "magnetic_order": "none"}, "measured": ["Measured at an unlisted temperature: a = 19.563 Å, b = 9.853 Å and c = 8.467 Å (Liao et al., Journal of the American Chemical Society, 2003; COD 4114010). The relaxed volume is the same. In the measured cell, the relaxed fractional coordinates put every atom within 0.08 Å of its measured place."], "notes_on_the_results": {"notes": ["Relaxed K₂Hg₃Sn₂S₈: space group Aea2, 30 atoms in the primitive cell, 27.19 Å³ per atom, 4.78 g/cm³", "Neighbours: K has 8 S at 3.18 to 3.68 Å [KS₈ triangular dodecahedron]. Hg1 has 4 S (2 at 2.37 and 2 at 3.13 Å, the nearest two 178° apart) [HgS₄, with angles of 87, 92, 121 and 178°; 2 more S at 3.58 Å]. Hg2 has 4 S (2 at 2.45 to 2.46 and 2 at 2.80 to 2.86 Å, the nearest two 169° apart) [HgS₄, with angles of 89 to 169°]. Sn has 4 S (1 at 2.37, 2 at 2.43 and 1 at 2.45 Å) [SnS₄ tetrahedron, angles 105 to 113°]. S1 and S2 have 1 Hg at 2.37 to 2.45 Å, 1 Sn at 2.43 to 2.45 Å (Hg–S–Sn 97 to 99°) and 2 K at 3.22 to 3.43 Å. S3 has 1 Sn at 2.43 Å, 2 Hg at 2.46 and 3.13 Å and 2 K at 3.20 and 3.52 Å. S4 has 1 Sn at 2.37 Å, 2 Hg at 2.80 and 2.86 Å and 2 K at 3.18 and 3.68 Å. The shortest Hg–Sn distance is 3.61 Å and K–Hg 3.86 Å.", "Formation energy: −0.564 eV per atom, from bcc K (space group Im-3m), bcc Hg (space group Im-3m; PBE+D3 puts this form 10 meV per atom lower than α-Hg), white Sn (space group I4_1/amd; PBE+D3 puts this form 49 meV per atom lower than grey Sn) and orthorhombic S₈ (space group Fddd).", "Magnetism: no moments survive from a start with parallel spins.", "Band gap (PBE+D3): 1.22 eV, indirect, from the zone-boundary point k = (0, 1, 0) to Γ. The least direct gap is 1.83 eV, at Γ. Here k is in the reciprocal axes of the conventional cell."]}, "run_times": {"this_calculation": ["PBE+D3 single point, 2 runs (30 atoms): 77 s (50 k-points) and 95 s (16 k-points, spin-polarised) on 4 vCPUs (AMD EPYC).", "PBE+D3 relaxation (30 atoms, 16 k-points, 6 steps): 43 s on 16 vCPUs (AMD EPYC).", "PBE+D3 single point with band energies (30 atoms, 16 k-points, bands at 35 k-points): 24 s on 16 vCPUs (AMD EPYC).", "PBE+D3 single point with band energies (30 atoms, 16 k-points, bands at 8 k-points): 33 s on 4 vCPUs (AMD EPYC).", "s-dftd3, D3 dispersion energies at several volumes (30 atoms): 1 s on 4 vCPUs (AMD EPYC).", "Together these used 32 vCPU-minutes."]}}